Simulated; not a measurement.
{"property": "core-level binding energies and their shifts (XPS)", "surface": "bare Co(0001)", "species": "What this step leaves on the surface.", "step": "Further dissociation, on bare Co(0001): first WF₆ dissociates at its bond to F; and in this step the fragment gives F to the face", "equation": "WF₅* → WF₄* + F*", "notation": "A star marks what is bound to the surface.", "molecules": ["WF₆, tungsten hexafluoride"], "structure_from": "r²SCAN+rVV10 in our DFT code relaxed it, after a search with a learned potential. In that functional the step's energy is -0.64 eV, where a negative one is downhill. That doesn't show that the step occurs, and the product may have lower forms.", "series": ["Core levels after a step on several surfaces: first WF₆ dissociates at its bond to F; and in this step the fragment gives F to the face, changing the surface", "Core levels after a step on bare Co(0001): first WL₆ dissociates at its bond to L; and in this step the fragment gives L to the face, changing the ligand L", "Core levels after a step on bare Co(0001): WF₆ loses one F after another, the first as it arrives from the gas, changing the number of ligands already lost"], "slab": "The slab was cut from the bulk crystal, with 4 atomic layers. The lowest 2 are held at the bulk's places. Here its cell has 64 Co, W and 6 F in all, on 0.84 nm², which makes 1.19 of the added species per nm².", "definition": "A binding energy is the energy that takes one electron out of that atom's core shell, with the other electrons relaxed and the nuclei held, as in the main line of an X-ray photoelectron spectrum (XPS). It counts from the Fermi level. For a shift from a gas, the clean face's work function is added. A shift is this line less the other, so that a positive one is a higher binding energy. Its initial-state part is the change in the depth of the shell's Kohn–Sham level without a hole, and its final-state part is the rest, which is negative where the hole is better screened. Satellites, multiplets and vibrations are left out.", "method": "Plane-wave PAW DFT in VASP 6.6.1, in r²SCAN, RPBE and PBEsol, all on that one structure, with a cutoff of 450 eV, real-space projectors, Gaussian smearing of 0.15 eV, a shifted 3×3 mesh, and the Coulomb kernel cut off across the vacuum. The PAW files are Co, W_sv_GW and F. Each energy is the difference of two self-consistent total energies, with and without the hole (ΔSCF). The hole is spherical and has no spin, and the rest of the core is frozen. The runs are spin-polarised, with a free moment. The electron goes to the Fermi level. Our own classical correction, for a charge and its mirror image with the calculated dipole, takes out the repulsion of the hole's periodic images. Charges are Bader's, from critic2, and count the hole's own. They're only a rough guide to a shift, since a hole makes its atom's basin swell, and the border between two atoms of one element moves easily. So a species' gain of Bader electrons overstates what the hole draws from the slab, most of all where its atom is bonded to the surface. A bond here is a distance within about 0.4 Å of the sum of two covalent radii.", "scale": "The calculation gives only differences, so each functional is made to match one measured line of each element, which no shift depends on: W 4f7/2 at 31.4 eV from the Fermi level in tungsten (as given by the X-Ray Data Booklet); F 1s at 694.31 eV in HF gas (as given by Beach, 1985); Co 2p3/2 at 778.06 eV from the Fermi level in CoTe₂ (as given by Shelke et al., 2025).", "known_errors": "Our lab check was on faces of metals, clean and with atoms or small molecules. r²SCAN missed 19 measured shifts of the substrate's own top atoms by 0.07 eV on average, or 20% of their mean size (RPBE by 0.06 eV and PBEsol by 0.06 eV), and by 0.1 at most, and had the right sign in 15 of the 15 of 0.2 eV or more. It missed 34 binding energies by 0.20 eV on average, or 0.05% (RPBE by 0.26 eV and PBEsol by 0.27 eV), and by 0.7 at most. In a change of those from one species or surface to another it missed by 0.29 eV, or 23% of the changes' mean size. That met our own marks. It had no case like this one, with such a species on this sort of substrate, so these values' errors may be larger. A transition metal's own line in a compound is less sure: r²SCAN missed 6 measured shifts of Ti, Cr, Fe and Co between gases by 0.45 eV on average, or 18% (HSE06 by 0.30 eV). The scale of W and Co is set in a metallic crystal, and carries over to other materials less well. On such scales r²SCAN's binding energies of gases were off from measurements by -0.1 to +0.1 eV for Sn, -1.2 to -0.3 eV for Ti, -1.1 to -0.3 eV for Cr, +0.3 to +0.4 eV for Fe and +0.2 to +0.9 eV for Co (at most 0.3%), and no other element was tested. A distance between such a line and another element's has that error too, and shifts between like compounds should be surer. On the molecules by which we chose the PAW files, r²SCAN's shifts differed on average from those of all-electron PySCF, whose whole core relaxes, by 0.07 eV for W (1%; 4 molecules; 0.03 eV in the final-state part alone), 0.03 eV for F (3%; 8 molecules; 0.01 eV in the final-state part alone) and 0.04 eV for Co (5%; 2 molecules; 0.17 eV in the final-state part alone). In tests on Al, Cu or Ru, a line moved by 0.02 eV on average and 0.07 at most with the holes twice as far apart, at the same coverage (6 holes, in PBEsol); by 0.01 eV on average and 0.02 at most with a finer k-mesh (6 holes, in PBEsol); by 0.04 eV on average and 0.14 at most with a cutoff of 600 eV and exact projectors (6 holes, in r²SCAN). At the top of a tall species the holes' distance moved one by 0.11 eV. No thicker slab of a metal was tested. No shift of a surface species from a free molecule was checked against measurements, and such a one also has the error of the face's vacuum level. The lines are for this coverage, and include the field of the species in the other cells. In three PBEsol tests outside metals, a quarter of the coverage moved a line by 0.14 to 0.37 eV, or 14 to 27% of the species' change to the vacuum level. A line also depends on its structure: bonds 0.02 Å shorter moved one molecule's Hf 4f by 0.22 eV.", "substrate": {"about": "Its own lines are of a hole in a supercell of 36 atoms of the bulk crystal, at the slab's calculated lattice. The scales' crystals have lattices of their own, so even a pure metal's line can differ a little from the one that sets its scale.", "binding_energy_eV": {"Co 2p3/2": {"r²SCAN": 778.42, "RPBE": 778.29, "PBEsol": 778.35}}, "clean_face's_work_function_eV": {"r²SCAN": 5.01, "RPBE": 4.78, "PBEsol": 5.1}, "work_function_with_the_species_in_r²SCAN_eV": 5.42}, "lines": [{"line": "W 4f7/2", "atom": "W1", "which_is": "W in F4W, bonded to 4 F, and to Co of the surface", "atoms_like_it_with_itself": 1, "bond_lengths_ang": {"F": [1.85, 1.85, 1.91, 1.91], "surface Co": [2.21]}, "height_over_the_clean_face's_outermost_heavy_atom_ang": 2.2, "binding_energy_eV": {"r²SCAN": 33.5, "RPBE": 33.53, "PBEsol": 33.55}, "shifts": [{"from": "free WF6's W bonded to 6 F", "eV": {"r²SCAN": -7.36, "RPBE": -6.87, "PBEsol": -6.52}, "initial-state_part_in_r²SCAN_eV": -2.71, "final-state_part_in_r²SCAN_eV": -4.65}], "in_r²SCAN": {"bader_charge_without_and_with_the_hole_e": [2.27, 1.89], "species'_gain_of_bader_electrons_with_the_hole": 1.28, "moment_without_and_with_the_hole_muB": [-0.25, -1.06], "correction_for_the_hole's_images_already_included_eV": -0.01}}, {"line": "F 1s", "atom": "F2", "which_is": "F, bonded to 3 Co of the surface", "atoms_like_it_with_itself": 2, "bond_lengths_ang": {"surface Co": [2.0, 2.01, 2.04]}, "height_over_the_clean_face's_outermost_heavy_atom_ang": 1.4, "binding_energy_eV": {"r²SCAN": 683.75, "RPBE": 683.69, "PBEsol": 683.81}, "shifts": [{"from": "free WF6's F bonded to W", "eV": {"r²SCAN": -4.63, "RPBE": -4.66, "PBEsol": -4.43}, "initial-state_part_in_r²SCAN_eV": -1.51, "final-state_part_in_r²SCAN_eV": -3.12}], "in_r²SCAN": {"bader_charge_without_and_with_the_hole_e": [-0.68, -0.04], "species'_gain_of_bader_electrons_with_the_hole": 0.47, "correction_for_the_hole's_images_already_included_eV": -0.01}}, {"line": "F 1s", "atom": "F3", "which_is": "F in F4W, bonded to W, and to Co of the surface", "atoms_like_it_with_itself": 2, "bond_lengths_ang": {"W": [1.91], "surface Co": [2.21]}, "height_over_the_clean_face's_outermost_heavy_atom_ang": 2.3, "binding_energy_eV": {"r²SCAN": 684.63, "RPBE": 684.61, "PBEsol": 684.69}, "shifts": [{"from": "free WF6's F bonded to W", "eV": {"r²SCAN": -3.75, "RPBE": -3.75, "PBEsol": -3.55}, "initial-state_part_in_r²SCAN_eV": -0.81, "final-state_part_in_r²SCAN_eV": -2.94}], "in_r²SCAN": {"bader_charge_without_and_with_the_hole_e": [-0.66, -0.02], "species'_gain_of_bader_electrons_with_the_hole": 0.74, "correction_for_the_hole's_images_already_included_eV": -0.01}}, {"line": "F 1s", "atom": "F4", "which_is": "F in F4W, bonded to W", "atoms_like_it_with_itself": 2, "bond_lengths_ang": {"W": [1.85]}, "height_over_the_clean_face's_outermost_heavy_atom_ang": 3.0, "binding_energy_eV": {"r²SCAN": 684.53, "RPBE": 684.61, "PBEsol": 684.67}, "shifts": [{"from": "free WF6's F bonded to W", "eV": {"r²SCAN": -3.85, "RPBE": -3.74, "PBEsol": -3.56}, "initial-state_part_in_r²SCAN_eV": -0.96, "final-state_part_in_r²SCAN_eV": -2.89}], "in_r²SCAN": {"bader_charge_without_and_with_the_hole_e": [-0.61, 0.02], "species'_gain_of_bader_electrons_with_the_hole": 0.83, "correction_for_the_hole's_images_already_included_eV": -0.03}}, {"line": "Co 2p3/2", "atom": "Co5", "which_is": "surface Co bonded to 9 Co, and to 2 F of the species", "atoms_like_it_with_itself": 1, "bond_lengths_ang": {"Co": "2.44 to 2.59", "species F": [2.04, 2.04]}, "height_over_the_clean_face's_outermost_heavy_atom_ang": 0.1, "doubt": "The atom has a moment, so its measured line is split by the hole's spin, and this is only about the mean of those parts.", "binding_energy_eV": {"r²SCAN": 778.42, "RPBE": 778.15, "PBEsol": 778.2}, "shifts": [{"from": "the substrate's own line", "eV": {"r²SCAN": 0.01, "RPBE": -0.14, "PBEsol": -0.15}, "initial-state_part_in_r²SCAN_eV": -0.15, "final-state_part_in_r²SCAN_eV": 0.16}], "in_r²SCAN": {"bader_charge_without_and_with_the_hole_e": [0.37, 0.21], "moment_without_and_with_the_hole_muB": [2.03, 0.69], "correction_for_the_hole's_images_already_included_eV": 0.0}}, {"line": "Co 2p3/2", "atom": "Co6", "which_is": "surface Co bonded to 9 Co, and to F of the species", "atoms_like_it_with_itself": 6, "bond_lengths_ang": {"Co": "2.39 to 2.59", "species F": [2.01]}, "height_over_the_clean_face's_outermost_heavy_atom_ang": 0.0, "doubt": "The atom has a moment, so its measured line is split by the hole's spin, and this is only about the mean of those parts.", "binding_energy_eV": {"r²SCAN": 778.32, "RPBE": 778.09, "PBEsol": 778.14}, "shifts": [{"from": "the substrate's own line", "eV": {"r²SCAN": -0.1, "RPBE": -0.2, "PBEsol": -0.21}, "initial-state_part_in_r²SCAN_eV": -0.12, "final-state_part_in_r²SCAN_eV": 0.02}], "in_r²SCAN": {"bader_charge_without_and_with_the_hole_e": [0.22, 0.07], "moment_without_and_with_the_hole_muB": [1.95, 0.6], "range_of_the_like_atoms'_initial-state_shifts_from_this_one_eV": [-0.03, 0.08], "correction_for_the_hole's_images_already_included_eV": 0.0}}, {"line": "Co 2p3/2", "atom": "Co7", "which_is": "surface Co bonded to 9 Co, and to W of the species", "atoms_like_it_with_itself": 1, "bond_lengths_ang": {"Co": "2.42 to 2.54", "species W": [2.21]}, "height_over_the_clean_face's_outermost_heavy_atom_ang": 0.0, "doubt": "The atom has a moment, so its measured line is split by the hole's spin, and this is only about the mean of those parts.", "binding_energy_eV": {"r²SCAN": 778.83, "RPBE": 778.72, "PBEsol": 778.75}, "shifts": [{"from": "the substrate's own line", "eV": {"r²SCAN": 0.41, "RPBE": 0.43, "PBEsol": 0.4}, "initial-state_part_in_r²SCAN_eV": 0.13, "final-state_part_in_r²SCAN_eV": 0.28}], "in_r²SCAN": {"bader_charge_without_and_with_the_hole_e": [-0.37, -0.37], "moment_without_and_with_the_hole_muB": [1.07, 0.15], "correction_for_the_hole's_images_already_included_eV": 0.0}}], "agreement_of_the_functionals": {"shifts_whose_sign_they_agree_on": 5, "shifts_whose_sign_they_disagree_on": 0, "other_shifts_within_0.1_eV_of_zero_in_one_or_more": 2, "their_mean_span": "0.26 eV, or 9% of the shifts' mean size"}, "clean_face's_top_atoms'_binding_energies_in_r²SCAN_eV": ["Co bonded to 9 Co, 0.0 Å deep: 778.28", "Co bonded to 12 Co, 1.9 Å deep: 778.47"], "structure": {"about": "In Å, with z along the outward normal. The atoms with lines are numbered, and the rest of the species and the slab's nearest atoms follow.", "cell_ang": [[9.853, 0.0, 0.0], [-4.927, 8.533, 0.0], [0.0, 0.0, 19.0]], "atoms": ["W1 0.00 0.00 0.00", "F2 3.60 0.15 -0.71", "F3 -1.26 1.44 0.10", "F4 -1.30 -1.03 0.82", "Co5 4.93 -0.68 -2.03", "Co6 3.68 1.59 -2.12", "Co7 0.00 -0.65 -2.11", "F -3.60 0.15 -0.71", "F 1.26 1.44 0.10", "F 1.30 -1.03 0.82", "Co -2.42 -0.65 -2.11", "Co 2.42 -0.65 -2.12", "Co -3.68 1.59 -2.12", "Co -1.23 1.57 -2.11", "Co 1.23 1.57 -2.11", "Co 2.46 2.23 -4.08", "Co 4.92 2.23 -4.08", "Co -1.23 -2.74 -2.19", "Co 1.23 -2.74 -2.19", "Co 2.47 3.69 -2.20", "Co 0.00 -2.02 -4.12", "Co 4.93 3.67 -2.19", "Co -1.24 0.12 -4.06", "Co 1.23 0.12 -4.06", "Co 3.70 0.10 -4.05", "Co 3.69 -2.77 -2.20", "Co 6.16 -2.77 -2.20", "Co 4.92 -2.01 -4.08", "Co 6.14 0.10 -4.05", "Co 3.69 4.38 -4.11", "Co 2.45 -4.85 -2.20", "Co 7.39 -2.02 -4.10", "Co 2.46 -2.02 -4.10", "Co 4.93 -4.85 -2.20"]}, "run_times": ["the ground state of a slab in VASP, in PBEsol and then RPBE and then r²SCAN (71 atoms): 6,190 s on 16 vCPUs (Intel Xeon).", "a core hole of a slab in VASP, in PBEsol and then RPBE and then r²SCAN, 7 runs (71 atoms): 5,553 to 7,767 s each on 16 vCPUs (AMD EPYC, Intel Xeon)."]}